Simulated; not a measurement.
{"formula": "C8H2O4F4·2H2O", "space_group": "P2_1/c", "property": "relaxed structure and formation energy", "method": {"name": "r²SCAN+rVV10", "program": "dft", "known_error": "On molecular and organic crystals with hydrogen in our tests, none with a Hubbard U, it put 14 formation energies 0.1 eV per atom below their measured enthalpies, and made volumes 5% too small, on average. Its competing phases and elements may have used any of our builds. Put on one zero, their energies agreed within 0.13 meV per atom in nine of ten, but about one magnetic run in fifty ended in another state."}, "notes": ["The hull is built from a list of measured and predicted phases of these elements, in the same method. Most of those were relaxed by a learned potential and then loosely by DFT, which in a few left the potential's cell as it was.", "The formation energy leaves out zero-point energy, which matters with so much hydrogen.", "The cohesive energy is relative to free atoms, and not to free molecules.", "A label such as C1 counts that element's sites, in the structure's order.", "The formation energy is relative to graphite, H₂ molecules, O₂ molecules and F₂ molecules.", "Our list of phases has no other structure of this formula, so none was compared.", "In a crystal of molecules, the gap in r²SCAN+rVV10 was typically 35 to 45% narrower than by G₀W₀ in our tests."], "caution": "Some of these results are doubtful; see the notes after them.", "structure": {"cell": {"a": 8.795, "b": 8.168, "c": 6.436, "beta": 100.37}, "sites": [["C", "4e", 0.0317, 0.0631, 0.2012], ["C", "4e", 0.1207, 0.5212, 0.3817], ["C", "4e", 0.1492, 0.0407, 0.0869], ["C", "4e", 0.2484, 0.5352, 0.2586], ["H", "4e", 0.332, 0.6643, 0.0562], ["H", "4e", 0.4584, 0.2174, 0.9612], ["H", "4e", 0.4781, 0.1312, 0.6138], ["O", "4e", 0.2315, 0.6518, 0.1195], ["O", "4e", 0.3582, 0.06, 0.7896], ["O", "4e", 0.4661, 0.7065, 0.963], ["F", "4e", 0.0707, 0.1251, 0.3951], ["F", "4e", 0.2923, 0.0772, 0.1824]], "relaxed_in": "r²SCAN+rVV10", "before_relaxation": {"source": "a measured one from the Crystallography Open Database", "space_group": "P2_1/c", "cell": {"a": 8.521, "b": 7.991, "c": 7.285, "beta": 99.74}, "sites": [["C", "4e", 0.0437, 0.0501, 0.1822], ["C", "4e", 0.1167, 0.5169, 0.3828], ["C", "4e", 0.1569, 0.0323, 0.0679], ["C", "4e", 0.242, 0.5276, 0.2609], ["H", "4e", 0.315, 0.666, 0.088], ["H", "4e", 0.459, 0.228, 0.946], ["H", "4e", 0.484, 0.138, 0.592], ["O", "4e", 0.224, 0.6549, 0.1471], ["O", "4e", 0.3476, 0.0766, 0.7708], ["O", "4e", 0.4609, 0.7041, 0.984], ["F", "4e", 0.0934, 0.0957, 0.3597], ["F", "4e", 0.3097, 0.0578, 0.1433]]}}, "values": {"formation_energy_eV_per_atom": -0.926, "energy_above_hull_meV_per_atom": 213, "cohesive_energy_eV_per_atom": 4.94, "band_gap_eV": 3.12, "gap_is_direct": false, "least_direct_gap_eV": 3.23, "density_g_per_cm3": 2.0, "volume_Å3_per_atom": 9.48, "magnetic_order": "none", "dimensions_of_bonding": 0, "is_polar": false, "nearest_neighbours_Å": {"H–O": 0.97, "C–O": 1.23, "C–F": 1.33, "C–C": 1.38}, "neighbours": {"C1 and C3": "1 F at 1.33 Å and 2 C at 1.38 to 1.39 Å", "C2": "3 C (2 at 1.39 and 1 at 1.49 Å)", "C4": "2 O at 1.23 and 1.30 Å (125° apart) and 1 C at 1.49 Å", "H1": "1 O at 1.04 Å, facing 1 O at 1.46 Å (O–H···O 172°)", "H2 and H3": "1 O at 0.97 to 0.98 Å, facing 1 O at 1.78 to 1.82 Å (O–H···O 160 to 166°)", "O1": "1 H at 1.04 Å and 1 C at 1.30 Å", "O2": "1 C at 1.23 Å", "O3": "2 H at 0.97 and 0.98 Å (107° apart)", "F1 and F2": "1 C at 1.33 Å"}, "lowest_mixture_of_other_formulas": [{"formula": "(H3O)(HF)3F", "space_group": "P-1", "share_of_atoms": 0.458, "formation_energy_eV_per_atom": -1.541, "structure_is_from": "the Materials Project"}, {"formula": "CO2", "space_group": "Pa-3", "share_of_atoms": 0.312, "formation_energy_eV_per_atom": -1.384, "structure_is_from": "the Materials Project"}, {"formula": "C", "share_of_atoms": 0.229}], "energy_above_that_mixture_meV_per_atom": 213}, "measured": ["Measured at 95 K: a = 8.521 Å, b = 7.991 Å, c = 7.285 Å and β = 99.74° (Inorganic Chemistry, 2010; COD 4316752). The relaxed volume is 7.0% smaller. In the measured cell, the relaxed fractional coordinates put the farthest atom 0.42 Å from its measured place.", "Measured: volume 10.18 Å³/atom (95 K, diffraction).", "Measured: volume 10.53 Å³/atom (293 K, diffraction)."], "notes_on_the_results": {"notes": ["DFT reaches this structure both by itself and after a learned potential has taken the relaxation's first steps. No distortion of lower symmetry was looked for, except any that an order of spins or orbitals brings, so the crystal may be unstable against one.", "The crystal's relaxation moved far from the starting structure.", "Its volume ends 7% smaller and its cell's c ends 12% shorter than in the measured structure from which it began. The calculation leaves out thermal and zero-point expansion.", "The strongest bonds, judged by their lengths, form separate C₈H₂O₄F₄ and H₂O groups, and the shortest contact between those is H–O at 1.46 Å. Between atoms other than H it is O–O at 2.49 Å.", "No moments survive from a start with parallel spins.", "The band gap is indirect, from Γ to a point near k = (0.28, 0, 0.43). The least direct gap lies at a point near k = (0.2, 0, 0.2). Here k is in the reciprocal axes of the conventional cell."]}, "run_times": {"relaxation_and_ground_state": ["The learned potential PET-MAD, first guess at the structure, which DFT may not use (48 atoms): 16 s on 4 vCPUs (Intel Xeon).", "r²SCAN+rVV10 single point, 2 runs (48 atoms, 24 k-points, spin-polarised): 8 to 9 s each on 16 vCPUs (AMD EPYC).", "r²SCAN+rVV10 relaxation, 6 runs (48 atoms): from 8 s (12 k-points, 2 steps) to 30 s (24 k-points, 18 steps) on 16 vCPUs, summing to 1.7 min.", "r²SCAN+rVV10 single point with band energies, 3 runs (48 atoms, 24 k-points): from 9 s (bands at 10 k-points) to 24 s (bands at 71 k-points) on 16 vCPUs (Intel Xeon), summing to 50 s.", "Together these used 46 vCPU-minutes."]}}